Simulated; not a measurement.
{"molecule": "NBr3", "what": "The cross section and rate for the ionisation of nitrogen tribromide by electrons, with its polarisability, in the gas", "formula": "Br3N", "about": "Each species is calculated as one molecule in vacuum, in its lowest form found. Molecules are chosen to fill series, and some have never been made.", "series": ["The ions of MBr3, in the gas", "The ions of NBr2X, in the gas", "The ions of NX3, in the gas", "The ions of NH₃₋ₙBrₙ, in the gas", "The ions of NF₃₋ₙBrₙ, in the gas", "The ions of NCl₃₋ₙBrₙ, in the gas", "The ions of NBrₙ, in the gas"], "method": {"structure": "The lowest form found of the neutral, a singlet, from starts that the learned potential OrbMol-v2 proposed. It was relaxed in ωB97X-D3(BJ), in PySCF.", "cross_section": "The binary-encounter-Bethe (BEB) model of Kim and Rudd (Phys. Rev. A 50, 3954), a formula with no fitted constant, on the binding and kinetic energies of Hartree–Fock orbitals from PySCF 2.15.1. Those are in def2-TZVP. The level with the largest share (94%) of the orbital that ωB97X-D3(BJ)'s ion lacks is moved to ωB97M-V's vertical ionisation energy, as is any that lies above that, and the others keep Hartree–Fock's energies, which are often too deep. The rates depend strongly on those levels, so they're rougher than the peak. It's the total over all the ions that a collision gives, but leaves out excitation followed by autoionisation. Orbitals of like energies are listed together. Atoms beyond Ne have that basis uncontracted, and SBKJC core potentials, after Huo and Kim (Chem. Phys. Lett. 319, 576). Ionisation from those cores is left out.", "on_G₀W₀'s_levels": "The same sum, on ωB97X-D3(BJ)'s orbitals in that basis, with their binding energies from PySCF's G₀W₀ (density-fitted, by analytic continuation), and with no level moved. Each estimates a band of the photoelectron spectrum, without spin–orbit coupling, though beyond about 20 eV a real band often breaks up into satellites. Levels that DFT puts deeper than 40 eV only keep DFT's energies, and are marked so. A level's make-up is Löwdin's, in the free atoms' orbitals.", "dipole_and_polarisability": "ωB97M-V without its VV10 term, in PySCF, with all electrons in x2c-TZVPPall and diffuse functions. The polarisability is the electronic part alone, from the dipole in small static fields."}, "checks_against_measurements": ["On 13 measured peak cross sections of main-group molecules (etchants, CO2 and halides of Si, Ga, Ge and Sn), BEB on Hartree–Fock's levels is off by a mean of 1.54 Å² (20.6%), and it misses the limits that were set beforehand (20% in values, 50% in their differences, and 85% of those with the right sign). Its mean signed error is -9.8%, and its largest is 3.71 Å². Its differences between related molecules are 38% off, and 10 of the 11 that are clearly not zero have the right sign. On those 13, BEB on G₀W₀'s levels is off by 22.7%, and misses the limits too. On 7 more (alcohols, oxides of nitrogen and C2H2), which are too few to judge, the two are off by 12.5% and 20.6%, or 16.1% and 19.5% with a rough value for SiMe4.", "The rates, and the cross sections away from the peak, aren't checked.", "On 240 measured photoelectron bands up to 20 eV, of 50 small closed-shell molecules with no metal (matched in order), G₀W₀ is off by a mean of 0.24 eV (1.6%) and at most 1.0 eV, which passes the limit of 3% that was set beforehand. On 58 measured first bands of closed shells, many with heavy atoms, G₀W₀ is off by a mean of 0.15 eV (1.3%) and at most 0.5 eV, which passes the limit of 3% that was set beforehand. Radicals' aren't checked.", "On 16 measured polarisabilities (of hydrides, halides, three metallocenes and OsO4), ωB97M-V is off by a mean of 0.31 Å³ (3.6%), which passes the limit of 6% that was set beforehand, as do its trends. Its mean signed error is -2.2%, and its largest is 0.93 Å³. Its differences between related molecules are 11% off, and 23 of the 23 that are clearly not zero have the right sign."], "vertical_ionisation_energy_eV": {"ωB97M-V": 9.68, "PBE0-D3(BJ)": 9.55, "r²SCAN-D4": 9.47, "B2GP-PLYP-D3(BJ)": 9.68, "CCSD(T)": 9.75}, "Hartree–Fock_orbitals_[binding_eV,kinetic_eV,electrons]": [[10.6, 32.1, 2, "moved to the ionisation energy"], [11.2, 20.9, 2], [11.6, 20.8, 4], [12.7, 19.1, 4], [16.1, 29.5, 2], [16.4, 27.6, 4], [24.6, 32.9, 2], [28.8, 15.3, 4], [34.4, 33.6, 2], [427.8, 602.5, 2]], "BEB_cross_section_Å²": {"10 eV": 0.0448, "12 eV": 0.547, "15 eV": 2.49, "20 eV": 5.71, "30 eV": 9.75, "50 eV": 12.8, "70 eV": 13.1, "100 eV": 12.5, "200 eV": 9.53, "500 eV": 5.42, "1000 eV": 3.24}, "its_peak": {"eV": 66, "Å²": 13.2}, "BEB_rate_coefficient_for_Maxwellian_electrons_m³_per_s": {"kT = 2 eV": {"value": 3.7e-16, "with_the_methods'_highest_and_lowest_ionisation_energies": [3.6e-16, 3.9e-16]}, "kT = 3 eV": {"value": 3.1e-15, "with_the_methods'_highest_and_lowest_ionisation_energies": [3.1e-15, 3.2e-15]}, "kT = 5 eV": {"value": 2e-14, "with_the_methods'_highest_and_lowest_ionisation_energies": [2e-14, 2e-14]}, "kT = 10 eV": {"value": 1e-13, "with_the_methods'_highest_and_lowest_ionisation_energies": [9.9e-14, 1e-13]}}, "on_G₀W₀'s_levels": {"G₀W₀_levels_[binding_eV,kinetic_eV,electrons,make-up]": [[9.8, 34.6, 2, "63% Br 4p, 30% N 2p"], [10.6, 21.1, 2, "100% Br 4p"], [11.0, 20.6, 4, "99% Br 4p"], [12.0, 19.1, 4, "98% Br 4p"], [14.4, 28.2, 2, "47% Br 4p, 47% N 2p"], [15.6, 29.1, 4, "50% Br 4p, 39% N 2p"], [21.7, 34.8, 2, "58% Br 4s, 27% N 2s"], [25.1, 15.7, 4, "86% Br 4s"], [29.3, 32.8, 2, "46% N 2s, 39% Br 4s"], [396.3, 601.7, 2, "100% N 1s", "DFT's"]], "BEB_cross_section_Å²": {"10 eV": 0.0215, "12 eV": 0.768, "15 eV": 3.06, "20 eV": 6.64, "30 eV": 11.0, "50 eV": 14.2, "70 eV": 14.5, "100 eV": 13.7, "200 eV": 10.3, "500 eV": 5.84, "1000 eV": 3.48}, "its_peak": {"eV": 64, "Å²": 14.5}, "BEB_rate_coefficient_for_Maxwellian_electrons_m³_per_s": {"kT = 2 eV": 4.6e-16, "kT = 3 eV": 3.8e-15, "kT = 5 eV": 2.4e-14, "kT = 10 eV": 1.1e-13}, "agreement": "Its first level, at 9.83 eV, is 1% above ωB97M-V's vertical ionisation energy without its spin–orbit shift. Its peak is 10% above that on Hartree–Fock's levels, and its rate at kT = 3 eV is 22% above theirs."}, "in_ωB97M-V": {"dipole_moment_D": 0.59, "mean_polarisability_Å³": 11.6}, "atoms_in_ωB97X-D3(BJ)_Å": "N 0.000 0.000 0.000; Br 1.553 0.935 0.526; Br -0.904 1.018 -1.308; Br 0.511 -1.649 -0.765", "run_times": ["ωB97X-D3(BJ) relaxations of a neutral species, with its vibrations, and its single points in four functionals and with spin–orbit coupling, and its ions at that structure, its Hartree–Fock orbitals and its dipole in small fields, in PySCF (4 atoms): 266 s on 4 vCPUs (AMD EPYC).", "ωB97X-D3(BJ) single points of a neutral and its cation, with the neutral's Hartree–Fock orbitals and G0W0 levels, in PySCF (4 atoms): 68 s on 4 vCPUs (AMD EPYC)."]}